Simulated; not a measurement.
{"formula": "Y4Rh2In5", "space_group": "P2/m", "property": "optical response and colour of a metal", "method": {"name": "r²SCAN", "program": "dft", "known_error": "In our tests on 21 metals, its reflectance near 633 nm missed the measured one by 4 percentage points in the median, but by 19 to 28 in copper, TiN and AuAl₂, and in an earlier test by 38 in VN."}, "notes": ["The spectrum is that of independent particles, without local fields or spin–orbit coupling. The free electrons' damping isn't calculated, but taken as 0.1 eV. The transitions between bands are smeared by 0.1 eV, and their lifetimes, which would smooth peaks and dips, are left out.", "A reflectance is a flat surface's at normal incidence, and the colour is that of its mirror reflection in daylight. They and ε are means over polarisations. The film is free-standing and has that mean ε, and the sunlight is AM1.5G. The sphere is far smaller than the wavelength, and a value for a range is a mean over photon energy. The dip is the lowest clear local minimum from 390 to 750 nm, and its place is only rough.", "The lowest plasmon is taken as the first energy at which ε₁ rises through zero with an ε₂ under 2, or under 5 if that zero is sharp. The strongest peak of energy loss can lie far higher. Over 8 eV ε₁ often grazes zero, so the plasmon can be many eV wide, and another zero could have counted. Its energy hasn't been tested against measurement."], "structure": {"cell": {"a": 7.684, "b": 3.6, "c": 9.604, "beta": 94.48}, "sites": [["Y", "2m", 0.2804, 0, 0.5554], ["Y", "2m", 0.3274, 0, 0.1477], ["Rh", "2n", 0.425, 0.5, 0.3578], ["In", "1b", 0, 0.5, 0], ["In", "2n", 0.0483, 0.5, 0.3224], ["In", "2n", 0.3215, 0.5, 0.8461]], "relaxed_in": "r²SCAN", "starting_structure": "a calculated one from the Alexandria database"}, "values": {"unscreened_plasma_energy_of_free_electrons_eV": 3.87, "least_unscreened_plasma_energy_over_polarisations_eV": 3.11, "polarisation_of_plasmon_and_onset": "in the direction in which the crystal conducts best", "lowest_plasmon_eV": 12.55, "interband_onset_eV": null, "reflectance_percent": {"450 nm": 46, "550 nm": 56, "633 nm": 63, "650 nm": 64}, "permittivity_at_633_nm": {"ε1": -7.8, "ε2": 14}, "dip_in_reflectance": {"wavelength_nm": 440, "reflectance_percent": 45}, "interband_ε2": {"0.5 eV": 95, "0.75 eV": 56, "1 eV": 40, "1.25 eV": 30, "1.5 eV": 24, "2 eV": 14, "3 eV": 12, "5 eV": 7.3}, "plasmonic_quality_−ε1/ε2_at_633_nm": 0.55, "colour_CIELAB": {"L*": 80, "a*": 3, "b*": 10, "C*": 10}, "sunlight_absorbed_by_an_opaque_piece_percent": 36, "daylight_through_a_10_nm_film_percent": 33, "width_of_hyperbolic_range_eV": 0.0, "absorption_of_a_small_sphere_in_water_um2_per_um3": {"400 to 700 nm": 21, "700 to 1350 nm": 4.4}, "mean_interband_ε2_from_800_to_2500_nm": 45}, "ground_state": {"method": "r²SCAN", "program": "dft", "energy_above_hull_meV_per_atom": 65, "magnetic_order": "none"}, "notes_on_the_results": {"notes": ["The free electrons' plasma energy is 3.87 eV (4.7 along b, 3.6 at 22° from a and 3.1 at 17° from c). The plasmon is given for light polarised in the direction in which the crystal conducts best. With the transitions between bands, the lowest plasmon lies at 12.55 eV, where that polarisation's ε₁ rises through zero and ε₂, with the free electrons' part, is 0.59.", "For light polarised in the direction in which the crystal conducts best, the ε₂ of the transitions between bands is already over 1 at 0.3 eV, the lowest energy that is looked at, so no onset is given. A clear window, in which it stays under 1 just above the plasmon, is looked for only where the plasmon lies under 5 eV.", "At 633 nm, by axis, ε is −12 + 9.8i along b, −6.6 + 16i nearly perpendicular to the ab plane and −4.9 + 17i at 10° from a. Depending on the polarisation, the reflectance runs from 58 to 72%, a contrast of 14 points.", "The absorption of a small sphere of it in water has no strong, clear peak between 0.5 and 5 eV, but rises to 73 μm² per μm³ by 5 eV. The sphere's plasmon needs ε₁ near −3.5 and a small ε₂.", "From 2.71 eV to 3.44 eV, ε₁ is negative for one polarisation and positive for another. But to count as hyperbolic it has to be larger in size than ε₂ in both, and no such range is 0.05 eV wide. Within that stretch it comes nearest at 2.88 eV, where ε is −2.0 + 9.2i along b and 1.7 + 13i at 40° from a."]}, "run_times": {"this_property": ["r²SCAN single point with independent-particle optics (11 atoms, 240 k-points, 120-point k-mesh for the optics, 178 bands, k·p interpolation between the k-points): 2.1 min on 16 vCPUs (Intel Xeon)."]}}